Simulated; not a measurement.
{"formula": "CaMg2", "space_group": "P6_3/mmc", "property": "barrier to an atom's migration", "of": {"atom": "Mg", "mechanism": "vacancy", "path": "the easiest"}, "method": {"name": "r²SCAN in a supercell, on paths from nudged elastic bands in the learned potential PET-MAD", "program": "The DFT code, with UPET 0.3.1 and ASE 3.30 for the paths", "known_error": "For vacancies in eight pure metals in our tests, plain r²SCAN missed measured barriers by 0.12 eV on average."}, "notes": ["The barrier is the least energy, above the lowest form of one isolated vacancy, at which the hops that were found join into an endless path. The energy to make the vacancy, its binding to other defects, and zero-point motion are left out.", "The supercell has 96 atoms and repeats every 12.5 Å, with the crystal's lattice held. The vacancy is neutral, since the crystal is a metal.", "Within one search, any second potential only recalculates the energies, with no atom moved, and its figures aren't given here.", "An element's sites are numbered in the order in which the structure lists them.", "The search follows a limited number of forms and hops, and can miss a lower path.", "Fixed settings of the search for hops, unless a run says otherwise: BFGS relaxes the defect's forms to 0.015 eV/Å or for 150 steps, whichever comes first. Each hop is first relaxed halfway along, in up to 5 of the roomiest ways past the atoms in between. Only hops that may bear on a barrier, and a few more, get a band, by one of those ways. Another way gets one only if its middle lies below that band's top, so a lower way can be missed. A band starts with 5 to 9 images between its ends, and has springs of 1 eV/Å² and the improved tangent. FIRE moves it to 0.3 eV/Å or for 25 steps, and then, with its top image climbing and looser limits for the others, to 0.04 eV/Å or for 80 steps. A band that passes a resting place is split there. A top image that hasn't settled is then moved on its own, by BFGS. A hop is given up if its ends relax to other places, if over 0.12 eV/Å is left on its top image, or if an atom jumps over 2.2 Å between images. In a larger cell BFGS relaxes each form and saddle to 0.01 eV/Å or for 110 steps, with a saddle kept from moving along its unstable mode, or along its band if none is found. It counts as lost there if its fastest atom's distance to one of its 4 nearest neighbours changes by over 0.3 Å. Any band still running 120 minutes into the search is stopped, and so is any relaxation at 180 minutes.", "Fixed settings of the denser bands in PET-MAD: up to 12 hops that still have no saddle, and may decide the easiest path or the barrier that was asked for, get such bands from two starts, and keep the lower. Those have 7 to 35 images between their ends, whatever number the run has set, and springs of 5 eV/Å². FIRE moves them whole for up to 250 steps, and only then do their top images climb, by BFGS. They are given up 220 minutes into the search, and in this potential the search's other two limits on time are 180 minutes longer than usual.", "Fixed settings of DFT's correction of a hop: it takes up to 10 quasi-Newton steps, which start from the potential's force constants and move no atom over 0.2 Å. They end once the next is predicted to change the energy by under 0.02 eV, or 0.06 after the last that is allowed, and that change is added. A saddle whose first forces reach 0.15 eV/Å (rms) is also tested by a step off it, if any step is left."], "caution": "Some of these results are doubtful; see the notes after them.", "values": {"barrier_eV": 0.56, "path_crosses_the_crystal": "along c", "hops_calculated_in_DFT": [{"between": "Mg2 and Mg1", "length_Å": 3.11, "saddle_above_the_lowest_form_eV": 0.56}, {"between": "Mg2 and Mg2", "length_Å": 3.08, "direction": "along a", "saddle_above_the_lowest_form_eV": 0.56}, {"between": "Mg2 and Mg2", "length_Å": 3.15, "direction": "along a", "saddle_above_the_lowest_form_eV": 0.62}], "energy_above_the_lowest_form_eV": {"Mg2": 0.0, "Mg1": 0.06}, "neighbours_of_the_moving_atom": {"at_the_limiting_saddle": "2 Mg at 2.99 Å and 3 Ca at 3.28 to 3.38 Å", "nearest_other_atom_there": "Mg at 3.80 Å", "nearest_Mg_there_had_they_not_moved": "2.89 Å", "nearest_Mg_when_it_is_on_its_lattice_site": "6 at 3.11 Å"}, "by_the_learned_potential_alone": {"barrier_without_size_correction_eV": null, "energies_along_the_limiting_hop_without_size_correction_eV": [0.05, 0.16, 0.47, 0.59, 0.49, 0.24, 0.08], "limiting_hop_bows_by_Å": 0.2}}, "structure": {"cell": {"a": 6.232, "c": 10.083}, "sites": [["Ca", "4f", "1/3", "2/3", 0.0619], ["Mg", "2a", 0, 0, 0], ["Mg", "6h", 0.8315, 0.663, 0.25]], "relaxed_in": "r²SCAN", "starting_structure": "a measured one from the Crystallography Open Database"}, "ground_state": {"method": "r²SCAN", "program": "dft", "energy_above_hull_meV_per_atom": 0, "magnetic_order": "none"}, "notes_on_the_results": {"notes": ["The potential's own figures and the neighbours at the saddle come from structures that the learned potential PET-MAD relaxed and DFT didn't. The potential was trained on r²SCAN.", "As the potential relaxes it in this supercell, without DFT, the vacancy is lowest at Mg2. It is 0.04 eV higher at Mg1.", "For the lowest vacancy, the limiting saddle, the other form and the other saddles, DFT's energy is that of a structure which the potential relaxed and DFT didn't, since DFT's forces on it were already small. Only hops between Mg's own sites were tried, though in an alloy a path through another element's may be lower.", "The barrier isn't corrected for the strain between the defect and its periodic copies, which is often worth 0.1 eV. The potential's correction, from a cell of 288 atoms (21.6 Å), wasn't applied, since its energies shift there against each other by up to 0.17 eV, which is more than strain would explain, so the cell's size may matter more than usual. With the larger cell's energies, the potential's own barrier would go from 0.59 to 0.67 eV. No elastic band was run there, and its forms and saddles were only relaxed again, so one of them may have turned into another.", "On the potential's vacancy and saddle, r²SCAN found forces of 0.02 eV/Å (rms), for which the change from relaxing, under 0.02 eV, was only estimated.", "Joining hops into one network in all three directions takes 0.66 eV with a size correction, by a calculation that rests partly on structures which only the potential relaxed.", "The potential's own barrier has no value, since the vacancy's forms shift against each other by 0.17 eV between supercells of 96 and 288 atoms. Taken as they stand, its energies give 0.59 eV in this supercell."]}, "run_times": {"this_property": ["The learned potential PET-MAD, relaxations and nudged elastic bands for a vacancy's hops, then single points of the smaller cell in PET-OMat (95 atoms, at least 3 paths, minima and saddles relaxed again with 287 atoms): 12 min on 16 vCPUs (AMD EPYC).", "The learned potential PET-MAD, finite-difference Hessian to precondition DFT's steps, 5 runs (95 atoms): 66 s to 2.0 min each on 4 vCPUs, summing to 8.1 min.", "r²SCAN single point, 5 runs (95 atoms, 32 k-points): 52 s to 2.1 min each on 16 vCPUs (AMD EPYC), summing to 8.3 min.", "Together these used 6.1 vCPU-hours."]}}